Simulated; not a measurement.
{"formula": "Li3BaSr2BiSb2", "space_group": "Amm2", "property": "refractive index and optical absorption", "method": {"name": "r²SCAN+rVV10 by independent particles, moved to HSE06's gap, without excitons, local fields, phonons or spin–orbit coupling", "program": "dft", "known_error": "In our tests on 54 crystals with direct gaps over 1.2 eV, it missed the refractive index measured below the gap by 3% on average, while Abbe numbers were about a quarter too high, and absorption near the edge was often only half the measured."}, "notes": ["If p, d or f levels of Bi and Sb form a band edge, spin–orbit coupling mixes them, which can brighten a weak or forbidden transition, though not one that parity forbids, and can shrink the spread between polarisations.", "The onsets share the error of HSE06's gap. In our tests on 56 compounds of Tl, Pb or Bi, HSE06 without spin–orbit coupling missed the measured gap by 0.5 eV on average, and was usually too wide.", "The remaining notes are on the crystal's structure and ground state.", "Without spin–orbit coupling, the gap in r²SCAN+rVV10 of a compound of Pb, Bi or Po can be far wider than the real one, as it is in PbTe and Bi₂Te₃.", "With spin–orbit coupling a gap in r²SCAN+rVV10 is usually too narrow, so it needn't be nearer the real one than the gap without."], "caution": "Some of these results are doubtful; see the notes after them.", "values": {"refractive_index_at_long_wavelengths": 3.0, "electronic_permittivity": 9.02, "refractive_index_at_589_nm": 3.92, "refractive_index_at_589_nm_by_polarisation": {"along a": 3.91, "along b": 3.96, "along c": 3.91}, "birefringence_at_long_wavelengths": 0.008, "birefringence_at_589_nm": 0.052, "abbe_number": null, "onset_of_direct_absorption_at_1_per_μm_eV": 1.61, "onset_above_band_gap_eV": 0.25, "onset_of_direct_absorption_at_10_per_μm_eV": 2.22, "direct_absorption_at_589_nm_per_μm": 6.3, "efficiency_of_an_ideal_solar_cell_0.5_μm_thick_by_direct_absorption_percent": 25.9}, "structure": {"cell": {"a": 4.838, "b": 13.983, "c": 7.932}, "sites": [["Li", "2a", 0, 0, 0], ["Li", "4d", 0, 0.1228, 0.3518], ["Ba", "2b", 0.5, 0, 0.6662], ["Sr", "4e", 0.5, 0.2127, 0.0227], ["Bi", "2b", 0.5, 0, 0.2262], ["Sb", "4d", 0, 0.1726, 0.7359]], "relaxed_in": "r²SCAN+rVV10", "starting_structure": "a calculated one from the Open Quantum Materials Database"}, "ground_state": {"method": "r²SCAN+rVV10", "program": "dft", "energy_above_hull_meV_per_atom": 42, "magnetic_order": "none"}, "notes_on_the_results": {"notes": ["Every transition is moved up by 0.19 eV, which makes the least direct gap 1.36 eV, as in HSE06. That is also its band gap.", "The transition across r²SCAN+rVV10's least direct gap, at Γ, is weak: its Kane energy 2|p|²/m is 0.65 eV, as a mean over polarisations (2.0 along a, 0.00 along b and 0.00 along c). The first transition at that point whose mean Kane energy is 1 eV or more lies 0.60 eV higher.", "Some polarisation reaches 1 per μm at 1.42 eV, and at 1.92 eV all of them do, a spread of 0.50 eV. By axis, it is first reached at 1.42 eV along a, 1.90 eV along b and 1.92 eV along c.", "Up to 8 eV, the mean ε₂, smoothed by 0.1 eV, has a peak of 17 at 3.4 eV.", "Light of 589 nm lies above the direct gap, so the index there is the real part of a complex one, which we haven't tested and which can change fast with the wavelength. The mean index rises by 0.8203 from 656 to 486 nm, for an Abbe number of 3.6, which doesn't count, since the crystal absorbs at or near those wavelengths.", "Sunlight (AM1.5G) offers 34.3 mA/cm² above the band gap of 1.36 eV, of which a film 500 nm thick on a mirror, with no reflection at its front, absorbs 26.6. With only the radiative loss of a perfect absorber with that gap, a film's efficiency would be 25.9%.", "Spin–orbit coupling, which is left out, narrows the least direct gap by 0.35 eV, and may move the onsets by as much. The absorption at 589 nm could then be much stronger. A solar cell's efficiency could be far from this one."]}, "run_times": {"this_property": ["HSE06 single point with band energies (9 atoms, 60 k-points, bands at 2 k-points): 30 s on 16 vCPUs (Intel Xeon).", "r²SCAN+rVV10 single point with independent-particle optics (9 atoms, 60 k-points, 105 bands, k·p interpolation between the k-points): 71 s on 4 vCPUs (Intel Xeon).", "r²SCAN+rVV10 single point with independent-particle optics (9 atoms, 60 k-points, 1 k-point for the optics, 30 empty bands): 39 s on 4 vCPUs (Intel Xeon).", "Together these used 15 vCPU-minutes."]}}